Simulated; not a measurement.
{"formula": "RuRh2Al3", "space_group": "P4/mmm", "property": "Mössbauer parameters", "of": {"nucleus": "99Ru"}, "method": {"name": "r²SCAN", "program": "dft", "known_error": "In our tests its isomer shifts missed 11 measured ones by 0.06 mm/s on average, of a range of 1.9."}, "notes": ["The parameters are for atoms at rest. Velocities are for the γ ray of 89.4 keV. The coupling is eQVzz, for the excited level's tabulated quadrupole moment Q of +231 mb (Stone, IAEA, INDC(NDS)-0833, 2021).", "The isomer shift is against Ru metal, from the density at the nucleus by a straight line that is fitted to the measured shifts of 11 sites. Four of those are complex ions, which we calculated in salts of our own choice. We haven't compared this nucleus's calculated couplings with measured ones."], "values": {"sites": {"Ru": {"isomer_shift_mm_per_s": -0.41, "quadrupole_coupling_mm_per_s": 0.33, "Vzz_1e21_V_per_m2": 4.22, "asymmetry": 0, "Vzz_axis": "along c"}}}, "structure": {"cell": {"a": 2.981, "c": 8.915}, "sites": [["Ru", "1a", 0, 0, 0], ["Rh", "2g", 0, 0, 0.3346], ["Al", "1d", 0.5, 0.5, 0.5], ["Al", "2h", 0.5, 0.5, 0.1605]], "relaxed_in": "r²SCAN", "starting_structure": "a calculated one from the Alexandria database"}, "ground_state": {"method": "r²SCAN", "program": "dft", "energy_above_hull_meV_per_atom": 11, "magnetic_order": "none"}, "notes_on_the_results": {"notes": ["By Löwdin's projections, Ru's d orbitals hold 7.69 electrons, and dxy + dx²−y² − (dxz + dyz)/2 − dz² is −0.01, with z along the axis of Vzz. These counts move charge from anions to cations, so they compare only between sites with like neighbours, and to about 0.03 electron. A positive imbalance makes Vzz more positive, but uneven p orbitals, which aren't counted, often outweigh it."]}, "run_times": {"this_property": ["r²SCAN single point with electric field gradients (6 atoms, 4,800 k-points): 7 s on 16 vCPUs (AMD EPYC).", "r²SCAN single point with electric field gradients (6 atoms, 2,250 k-points): 13 s on 4 vCPUs (AMD EPYC).", "r²SCAN single point (6 atoms, 1,152 k-points): 10 s on 4 vCPUs (AMD EPYC).", "Together these used 3.4 vCPU-minutes."]}}